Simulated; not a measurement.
{"formula": "KTl2ScCl6", "space_group": "R-3", "property": "band gap", "method": {"name": "HSE06, without phonons or spin–orbit coupling, but for the values that name the coupling", "program": "dft", "known_error": "In our tests on ten halides of Tl or Pb, HSE06 without spin–orbit coupling missed the measured gap by 0.3 eV on average, either way."}, "notes": ["The change that spin–orbit coupling makes to the gap is from HSE06 made self-consistent with it.", "In our tests on five halides of Tl or Pb, HSE06's gap with the coupling was 0.4 to 1.0 eV narrower than the measured one.", "Coordinates of k are in the reciprocal axes of the conventional cell."], "caution": "The crystal's structure or ground state is in some doubt; see the notes after the results.", "values": {"band_gap_eV": 4.91, "gap_type": "direct", "valence_top_at": "zone-boundary point k = (0, 0, 1.5)", "conduction_bottom_at": "zone-boundary point k = (0, 0, 1.5)", "least_direct_gap_eV": 4.91, "band_gap_with_spin_orbit_eV": 4.73, "least_direct_gap_with_spin_orbit_eV": 4.73}, "structure": {"cell": {"a": 7.789, "c": 16.716}, "sites": [["K", "3a", 0, 0, 0], ["Tl", "6c", 0, 0, 0.2605], ["Sc", "3b", 0, 0, 0.5], ["Cl", "18f", 0.0482, 0.2805, 0.5862]], "relaxed_in": "r²SCAN+rVV10", "starting_structure": "a calculated one from the Alexandria database"}, "ground_state": {"method": "r²SCAN+rVV10", "program": "dft", "energy_above_hull_meV_per_atom": 26, "band_gap_eV": 4.06, "band_gap_with_spin_orbit_eV": 3.97, "magnetic_order": "none"}, "notes_on_the_results": {"notes": ["The remaining notes are on the crystal's structure and ground state.", "The crystal's relaxation moved far from the starting structure.", "The crystal's relaxation began in space group R3 with 10 atoms in the primitive cell, and ended within 0.03 Å of the higher symmetry of space group R-3."]}, "run_times": {"this_property": ["HSE06 single point with band energies, 2 runs (10 atoms): 9 s (3×3×3 k-mesh, bands at 4 k-points) and 18 s (16 k-points, bands at 2 k-points) on 16 vCPUs.", "HSE06+SOC single point with band energies (10 atoms, 16 k-points, bands at 2 k-points): 83 s on 16 vCPUs (AMD EPYC).", "Together these used 29 vCPU-minutes."]}}